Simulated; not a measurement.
{"formula": "KAl2(PO4)2F·4H2O", "space_group": "Pba2", "property": "Seebeck coefficient against doping and temperature", "of": {"carriers": "electrons"}, "method": {"name": "Boltzmann equation at a constant relaxation time, on HSE06's bands with spin–orbit coupling, as our own script fitted them to its levels and r²SCAN's", "program": "The DFT code and BoltzTraP2 26.3.1", "known_error": "In our only tests with gaps over 1 eV in r²SCAN, on three oxides and TiCoSb, whose gaps reach 2.2 eV, it fell short of all 14 measured coefficients, typically by a third. Our checks add no k-points between the lines that a note describes, so a value can occasionally be off by several times what they show, above all where many bands cross near an edge, as in a supercell."}, "notes": ["Each mass is that of one parabolic band with as many electrons and the same conductivity or Seebeck coefficient.", "The values without an axis are for grains of all orientations side by side.", "While one sign of carrier conducts, the coefficient depends on how the relaxation time changes with energy, and not on its length. The second set of values has scattering in proportion to the density of states, which in doped crystals missed measurements by more, nearly always falling short, and sometimes had the wrong sign.", "The highest power factor is sought among the dopings of 10¹⁷ to 10²¹ per cm³ that give the coefficient the carriers' own sign, and leave the Fermi level within 0.5 eV of the gap.", "Doping only moves the Fermi level in the static crystal's bands, which is crude at 10²¹ per cm³. Phonon drag and polarons are left out, and whether the crystal can be so doped or so heated isn't calculated.", "The remaining notes are on the crystal's structure and ground state.", "The gap in r²SCAN+rVV10 is typically 20 to 30% too narrow, by our tests."], "structure": {"cell": {"a": 9.249, "b": 9.712, "c": 5.474}, "sites": [["K", "2a", 0, 0, 0.0011], ["Al", "4c", 0.1431, 0.3906, 0.0464], ["H", "4c", 0.0178, 0.729, 0.3637], ["H", "4c", 0.1468, 0.227, 0.4006], ["H", "4c", 0.2156, 0.8845, 0.4404], ["H", "4c", 0.2252, 0.5392, 0.4109], ["P", "4c", 0.1452, 0.6764, 0.7939], ["O", "4c", 0.0204, 0.324, 0.8133], ["O", "4c", 0.0725, 0.248, 0.2761], ["O", "4c", 0.1846, 0.7091, 0.5266], ["O", "4c", 0.2105, 0.536, 0.8614], ["O", "4c", 0.2021, 0.7864, 0.9693], ["O", "4c", 0.2369, 0.9585, 0.3227], ["F", "2b", 0, 0.5, 0.1803]], "relaxed_in": "r²SCAN+rVV10", "starting_structure": "a measured one from the Crystallography Open Database"}, "values": {"net_doping_per_cm3": [1e+18, 1e+19, 1e+20, 1e+21], "seebeck_coefficient_microvolt_per_K": {"300 K": [-416, -225, -74, null], "600 K": [-506, -310, -133, null], "900 K": [-560, -363, -178, null]}, "seebeck_coefficient_with_scattering_by_density_of_states_microvolt_per_K": {"300 K": [-372, -184, -48, null], "600 K": [-459, -264, -95, null], "900 K": [-510, -314, -133, null]}, "seebeck_coefficient_by_axis_microvolt_per_K": {"a": {"300 K": [-417, -226, -73, null], "600 K": [-506, -310, -132, null], "900 K": [-560, -363, -177, null]}, "b": {"300 K": [null, null, -74, null], "600 K": [-506, -310, -134, null], "900 K": [-560, -363, -177, null]}, "c": {"300 K": [-416, -224, -74, null], "600 K": [-506, -310, -134, null], "900 K": [-560, -363, -178, null]}}, "conductivity_over_relaxation_time_1e18_per_ohm_m_s": {"300 K": [0.051, 0.5, 4.9, null], "600 K": [0.049, 0.49, 4.8, null], "900 K": [0.048, 0.48, 4.7, null]}, "conductivity_over_relaxation_time_by_axis_1e18_per_ohm_m_s": {"a": {"300 K": [0.05, 0.5, 4.9, null], "600 K": [0.049, 0.49, 4.7, null], "900 K": [0.047, 0.47, 4.6, null]}, "b": {"300 K": [null, null, 4.9, null], "600 K": [0.049, 0.49, 4.8, null], "900 K": [0.048, 0.48, 4.7, null]}, "c": {"300 K": [0.051, 0.51, 4.9, null], "600 K": [0.049, 0.49, 4.8, null], "900 K": [0.048, 0.48, 4.7, null]}}, "fermi_level_above_the_conduction_band_bottom_eV": {"300 K": [-0.06, 0.01, 0.14, null], "600 K": [-0.17, -0.05, 0.12, null], "900 K": [-0.31, -0.13, 0.09, null]}, "conductivity_mass_in_electron_masses": {"300 K": [0.56, 0.56, 0.58, null], "600 K": [0.57, 0.57, 0.59, null], "900 K": [0.59, 0.59, 0.6, null]}, "seebeck_mass_in_electron_masses": {"300 K": [0.55, 0.55, 0.55, null], "600 K": [0.55, 0.55, 0.56, null], "900 K": [0.56, 0.56, 0.57, null]}, "highest_power_factor_over_relaxation_time_1e10_W_per_m_K2_s": {"300 K": 3.1, "600 K": 8.5, "900 K": 16}, "doping_at_that_power_factor_per_cm3": {"300 K": 4e+19, "600 K": 1e+20, "900 K": 2e+20}, "seebeck_coefficient_at_that_power_factor_microvolt_per_K": {"300 K": -132, "600 K": -136, "900 K": -128}, "gap_of_these_bands_eV": 7.05}, "ground_state": {"method": "r²SCAN+rVV10", "program": "dft", "energy_above_hull_meV_per_atom": 0, "magnetic_order": "none"}, "notes_on_the_results": {"notes": ["The bands are r²SCAN's, corrected by a fit to HSE06's own levels at 36 k-points. Near the edges the fit misses a point that is left out of it by about 1 meV, on average.", "The bands have a gap of 7.05 eV, against a gap of 5.88 eV in r²SCAN with spin–orbit coupling.", "Within 0.3 eV of their bottom, the conduction bands have minima at Γ (one valley).", "The sums count the calculated bands' states within 1.2 eV of the band edges, with BoltzTraP2's limit on the Fermi function's argument (fd._FD_XMAX) set to 60. For the second set, our script finds the mean squared velocity at each energy in bins of 0.005 meV, on up to eight randomly shifted k-meshes.", "BoltzTraP2 interpolated the bands from 269 k-points that symmetry leaves distinct, and misses further points near the edges by about 1 meV. The crystal's lattice planes lie up to 9.7 Å apart, so each k-point near a band edge was put on a line of 12 across the zone, at right angles to those planes. As a check, the sums were repeated with lines of half as many, and with a Fourier series that is smoother from one line to the next, each time with other random shifts. That changes the given tables of Seebeck coefficients and conductivities by 5% or less, with a coefficient's size taken as at least 86 μV/K and at most 500. Any that it changes by over 5%, or doesn't give, is null, as is an axis's coefficient wherever its conductivity is. So is any mass or power factor that rests on one, or itself changes by over 10%, or whose best doping isn't settled.", "A Seebeck coefficient is also null where the Fermi level would lie over 0.5 eV beyond the gap, which wasn't calculated."]}, "run_times": {"this_property": ["r²SCAN single point (52 atoms, 24 k-points): 34 s on 4 vCPUs (AMD EPYC).", "r²SCAN single point (52 atoms, 90 k-points): 51 s on 16 vCPUs (Intel Xeon).", "r²SCAN single point with band energies, 2 runs (52 atoms, 24 k-points): 20 s (bands at 12 k-points) and 35 s (bands at 59 k-points) on 16 vCPUs (AMD EPYC).", "r²SCAN+SOC single point with band energies, 5 runs (52 atoms, 24 k-points): from 60 s (bands at 6 k-points) to 2.3 min (bands at 36 k-points) on 16 vCPUs (Intel Xeon), summing to 7.5 min.", "Gaussian-process model of a hybrid's correction to the bands, 3 runs: 1 s each on 4 vCPUs (Intel Xeon), summing to 3 s.", "HSE06+SOC single point with band energies, 5 runs (52 atoms, 12 k-points, bands at 6 k-points, light settings): 3.6 to 6.5 min each on 32 vCPUs (Intel Xeon), summing to 24 min.", "r²SCAN+SOC single point with band energies, 3 runs (52 atoms, 24 k-points): from 2.6 min to 5.9 min (both of those: bands at 64 k-points) on 16 vCPUs (Intel Xeon), summing to 12 min.", "BoltzTraP2, band interpolation and Boltzmann transport, 3 runs (52 atoms, 28 bands): from 27 s (269 irreducible k-points) to 31 s (166 irreducible k-points) on 4 vCPUs (AMD EPYC), summing to 88 s.", "BoltzTraP2, band interpolation and search for valleys (52 atoms, 28 bands, 82 irreducible k-points): 3 s on 4 vCPUs (AMD EPYC).", "Together these used 19 vCPU-hours."]}}